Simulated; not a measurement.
{"subject": "A step of wet etching: the As–O bond of As(OH)₂–OAs(OH)₂, attacked in water by HF₂⁻, with 3 further water molecules", "context": "The cluster is a free molecule that stands for one site of the native oxide of a III–V compound of As, with no lattice to hold it. The etchant is met in buffered and dilute HF. Clusters and etchants are crossed systematically, so this needn't be a workable etch, and one step's rate isn't a film's etch rate.", "cluster_smiles": "O[As](O)[O:2][As:1](O)O", "etchant_smiles": "[F-:3].F", "numbered_atoms": "1 is the centre, 2 leaves it, and 3 or an atom like it attacks. Protons on N, O, S and halogens are free to move, so the names are of the starting forms.", "total_charge": -1, "method": {"search": "A learned potential (OrbMol-v2), with a correction for the solvent that we fitted to DFT, searched at random for the complexes, intermediates and saddles, with protons passing directly or by way of the other molecules. It kept only paths on which the named etchant breaks the named bond, though a water may bind the centre too, and which leave the cluster's other bonds whole. So an attack by another of the molecules, on another bond or on a capping group may be faster. Most of that search ran on a quicker network that we taught to copy the potential, which then refined the lowest. All structures are closed shells, so no path by way of radicals, or of the solid's own electrons and holes, was searched.", "structures_and_vibrations": "B3LYP-D4 in PySCF, in a C-PCM continuum of water with SMD's radii (but at least 2 Å for metals), then converged the lowest candidates, followed each saddle downhill to both its ends by relaxations in short steps, and gave the vibrations, by differences of its forces. Its basis is def2-SVP on H to F, and def2-TZVP on heavier atoms without the main groups' f functions, with diffuse functions on N, chalcogens and halogens. Every structure, vibration and energy here is from DFT or beyond. ", "energies": "Final energies are single points by PySCF, in the def2-TZVPD basis with density fitting, in SMD's continuum of water at 25 °C, with SMD18's radii for Br and I and at least 2 Å for each metal. Elements past Kr have def2's scalar-relativistic core potentials, and there is no other relativity, no spin–orbit coupling and no counterpoise correction. The second continuum is C-PCM, with 1.2 times the van der Waals radii (1.32 Å for H, and at least 2.4 Å for metals) and no surface tensions. The values in a vacuum are on the same structures. There most ions with two or more negative charges don't bind their last electrons, which only the basis holds in. CCSD(T) is a composite estimate of its basis limit in a vacuum, with ωB97M-V's solvation energy added: Hartree–Fock in quadruple zeta, MP2's correlation extrapolated from triple and quadruple zeta (both by PySCF), and Psi4's DLPNO-CCSD(T) less its local MP2 in triple zeta, with its normal cut-offs, but for a tight one on pairs and looser ones on triples. The bases are jun-cc-pV(n+d)Z for H, B to F and Al to Cl, cc-pwCVnZ for the d block, and aug-cc-pwCVnZ less its highest diffuse shell for the heavier p block, with core potentials from Cu on. The d block's outer cores and the heavier p block's d shells are correlated, and other cores are frozen. On 14 small reactions of ours, the local approximation was 0.014 eV (0.6% of their mean size) from canonical CCSD(T) on average, and at most 0.04 eV (3%), and bound every complex a little too weakly.", "charges_and_bond_orders": "Charges, Wiberg's bond orders (both in intrinsic atomic orbitals) and frontier levels are ωB97M-V's in SMD. Atoms are numbered by their lines in that point's own structure, and angles are in degrees.", "free_energies": "A free energy adds to each method's energy the zero-point and thermal terms of a rigid rotor and harmonic oscillator, with Grimme's free-rotor entropy for soft modes, at 1 mol/L. Each state is the lowest arrangement that was found for it, with no symmetry number or entropy of conformers, so values are for one bond. Changes of conformer and of hydrogen bonds, the moves of protons away from an intermediate's centre or within the reactants' and products' complexes, and a metal's uptake of water are all taken to be fast.", "barriers_and_rates": "The barrier is the largest rise in free energy along the path, from the separate reactants, their complex, or any intermediate that is reached before that rise's top. B3LYP-D4, with estimated thermal terms, judges which minima off the path are so reached. But where such a minimum seemed deep enough to raise the barrier, and its way in lay within about 30 kJ/mol of that top, ωB97M-V at 25 °C settles it for all methods. Every method's barrier is along the path that is lowest by ωB97M-V, which needn't be its own lowest. Rates are Eyring's, with no tunnelling or recrossing. The continuum is that of pure water at 25 °C at every temperature, which is a rough stand-in for a hot or concentrated bath, and its own entropy is counted in the energy. Bringing molecules together costs a gas's entropy here, so a barrier from the separate reactants probably grows too fast with temperature, by roughly 15 kJ/mol in 100 K, and these rates give no reliable activation energy."}, "known_errors": "These calculations missed their check against measurements, in every method. On 31 measured rates of molecules in water, ωB97M-V's barriers are 13 kJ/mol (17%) off on average, which is over a hundredfold in rate. It orders 49 of 53 clearly different pairs of molecules' rates rightly, but its differences are about as far off as the measured ones are large. Against 19 etch rates of Si, Ge and their compounds, each taken as one site's barrier, it's 27 kJ/mol (30%) off, and orders only 16 of 21 clear pairs rightly, so it doesn't predict selectivities. Its 22 activation energies are 30 kJ/mol (51%) too low on average. No molecule tested an oxidation, fluoride's attack on Si, or any bond of Si or Ge but Si–O, and nothing tested HfO₂, ZrO₂, a low-k film or any III–V compound but AlN. In our own tests, three new searches in place of the one, with an earlier and less thorough way of following them up, moved 102 barriers by 4 kJ/mol (6%) on average, 13 of them by over 10, and by at most 26. Converging and vibrating the structures again in a triple-zeta basis on every atom moved 21 smaller cases' barriers by 1.2 kJ/mol (1.4%) on average, and by at most 4. The forces leave out the grid's response. Adding it, on a finer grid, moved 34 structures' free energies by 0.3 kJ/mol on average (0.4% of a typical barrier), and by at most 3.", "separate_reactants": {"about": "The zero of every level is the cluster alone at 1 mol/L, and the etchant together with its waters at 1 mol/L, each in the continuum. The etchant's waters are arranged as in a further search, for forms with fewer hydrogen bonds, whose softer vibrations lower the free energy. ", "cluster": {"centre": "As5", "centre's_charge": 1.36, "centre's_neighbours": [{"atoms": "As5–O4", "group": "O(As), which leaves", "length_ang": 1.821, "bond_order": 0.78, "charge": -0.9, "hydrogen_bonds_accepted": 0}, {"atoms": "As5–O6", "group": "OH", "length_ang": 1.848, "bond_order": 0.74, "charge": -0.83, "hydrogen_bonds_accepted": 1, "angle_from_the_leaving_atom": 98}, {"atoms": "As5–O7", "group": "OH", "length_ang": 1.797, "bond_order": 0.83, "charge": -0.86, "hydrogen_bonds_accepted": 0, "angle_from_the_leaving_atom": 99}], "highest_filled_eV": -9.56, "lowest_empty_eV": 1.063}, "etchant_with_its_waters": {"molecules": "HF₂⁻ + 3 H₂O", "highest_filled_eV": -11.33, "imaginary_modes_counted_as_real_per_cm": ["52i"]}}, "mechanism": "direct: no adduct of the new group was found to lie on the path", "lowest_path_found": [{"point": "the reactants' complex", "molecules": "As₂H₄O₅ + HF₂⁻ + 3 H₂O", "free_energy_at_25_C_kJ_per_mol": {"ωB97M-V": 13.5, "PBE0-D3(BJ)": 7.9, "r²SCAN-D4": -2.4, "LC-ωPBE-D3(BJ)": 18.0, "ωB97M-V in C-PCM": 3.6}, "energy_without_thermal_terms_by_ωB97M-V_kJ_per_mol": -63.7, "centre": "As5", "centre's_charge": 1.35, "centre's_neighbours": [{"atoms": "As5–O4", "group": "O(As), which leaves", "length_ang": 1.823, "bond_order": 0.76, "charge": -0.92, "hydrogen_bonds_accepted": 0}, {"atoms": "As5–O6", "group": "OH", "length_ang": 1.829, "bond_order": 0.76, "charge": -0.84, "hydrogen_bonds_accepted": 1, "angle_from_the_leaving_atom": 97}, {"atoms": "As5–O7", "group": "OH", "length_ang": 1.788, "bond_order": 0.85, "charge": -0.87, "hydrogen_bonds_accepted": 0, "angle_from_the_leaving_atom": 95}]}, {"point": "saddle 1", "what": "Between the two ends of its descents, As5–F9 forms, As5–O4 breaks and H17 moves from F8 to O4.", "unstable_mode_per_cm": "238i", "that_mode_mostly_changes": ["O4–H17", "F8–H17"], "free_energy_at_25_C_kJ_per_mol": {"ωB97M-V": 68.6, "PBE0-D3(BJ)": 65.9, "r²SCAN-D4": 51.6, "LC-ωPBE-D3(BJ)": 76.3, "ωB97M-V in C-PCM": 53.5}, "energy_without_thermal_terms_by_ωB97M-V_kJ_per_mol": -1.7, "centre": "As5", "centre's_charge": 1.36, "centre's_neighbours": [{"atoms": "As5–O4", "group": "OH(As), which leaves", "length_ang": 2.12, "bond_order": 0.41, "charge": -0.84, "hydrogen_bonds_accepted": 0}, {"atoms": "As5–O6", "group": "OH", "length_ang": 1.822, "bond_order": 0.79, "charge": -0.83, "hydrogen_bonds_accepted": 1, "angle_from_the_leaving_atom": 91}, {"atoms": "As5–O7", "group": "OH", "length_ang": 1.804, "bond_order": 0.82, "charge": -0.81, "hydrogen_bonds_accepted": 1, "angle_from_the_leaving_atom": 90}, {"atoms": "As5–F9", "group": "F", "length_ang": 2.105, "bond_order": 0.33, "charge": -0.65, "hydrogen_bonds_accepted": 2, "angle_from_the_leaving_atom": 178}], "other_changing_bonds": [{"atoms": "O4–H17", "length_ang": 1.205, "bond_order": 0.44}, {"atoms": "F8–H17", "length_ang": 1.154, "bond_order": 0.39}]}, {"point": "the products' complex", "molecules": "AsH₃O₃ + AsH₂O₂F + F⁻ + 3 H₂O", "free_energy_at_25_C_kJ_per_mol": {"ωB97M-V": 15.5, "PBE0-D3(BJ)": 13.1, "r²SCAN-D4": 2.6, "LC-ωPBE-D3(BJ)": 21.5, "ωB97M-V in C-PCM": 6.3}, "energy_without_thermal_terms_by_ωB97M-V_kJ_per_mol": -66.3, "centre": "As5", "centre's_charge": 1.43, "centre's_neighbours": [{"atoms": "As5–O4", "group": "OH(As), which leaves", "length_ang": 3.919, "bond_order": 0, "charge": -0.88, "hydrogen_bonds_accepted": 0}, {"atoms": "As5–O6", "group": "OH", "length_ang": 1.77, "bond_order": 0.9, "charge": -0.86, "hydrogen_bonds_accepted": 0}, {"atoms": "As5–O7", "group": "OH", "length_ang": 1.784, "bond_order": 0.85, "charge": -0.83, "hydrogen_bonds_accepted": 1}, {"atoms": "As5–F8", "group": "F", "length_ang": 1.861, "bond_order": 0.55, "charge": -0.58, "hydrogen_bonds_accepted": 1}]}], "barrier": {"at_25_C_kJ_per_mol": {"ωB97M-V": 68.6, "PBE0-D3(BJ)": 65.9, "r²SCAN-D4": 54.1, "LC-ωPBE-D3(BJ)": 76.3, "ωB97M-V in C-PCM": 53.5}, "range_over_the_methods_kJ_per_mol": 22.8, "that_range_as_percent_of_ωB97M-V's_barrier": 33, "by_ωB97M-V_it_runs": "from the separate reactants to saddle 1", "its_parts_by_ωB97M-V_kJ_per_mol": {"energy_in_a_vacuum": -99.1, "the_continuum": 97.3, "zero_point_energy": 6.5, "thermal_enthalpy": -5.3, "minus_T_times_entropy": 69.1}, "the_same_rise_by_the_structures'_B3LYP-D4_kJ_per_mol": 58.7}, "rates": [{"celsius": 25, "barrier_by_ωB97M-V_kJ_per_mol": 68.6, "log10_of_the_rate_per_second_with_1_mol_per_L_of_etchant": {"ωB97M-V": 0.8, "PBE0-D3(BJ)": 1.2, "r²SCAN-D4": 3.3, "LC-ωPBE-D3(BJ)": -0.6, "ωB97M-V in C-PCM": 3.4}, "log10_of_the_dilute_rate_constant_from_the_separate_reactants_by_ωB97M-V_L_per_mol_s": 0.8}, {"celsius": 80, "barrier_by_ωB97M-V_kJ_per_mol": 80.8, "log10_of_the_rate_per_second_with_1_mol_per_L_of_etchant": {"ωB97M-V": 0.9, "PBE0-D3(BJ)": 1.3, "r²SCAN-D4": 3.4, "LC-ωPBE-D3(BJ)": -0.2, "ωB97M-V in C-PCM": 3.2}}], "net_reaction": {"about": "That bond's reaction with the neutral reagent, between separate molecules in the continuum with no explicit water, each at 1 mol/L but for water, which is pure. Against eight measured equilibria, ωB97M-V's net reactions are 28 kJ/mol (109%) too favourable for the four in which HF replaces a borate's OH, and 6 (47%) off on average for the rest. Against the NBS tables (Wagman et al., J. Phys. Chem. Ref. Data 11, Suppl. 2, 1982), ωB97M-V in SMD hydrates a lone HF 14 kJ/mol (43%) too weakly, and a water 4 kJ/mol (16%) too strongly, which by itself makes the side with HF too high.", "smiles": "F + O[As](O)O[As](O)O >> O[As](O)F + O[As](O)O", "free_energy_at_25_C_kJ_per_mol": {"ωB97M-V": -40.6, "PBE0-D3(BJ)": -36.3, "r²SCAN-D4": -43.7, "LC-ωPBE-D3(BJ)": -38.8, "CCSD(T)": -33.0, "ωB97M-V in C-PCM": -33.1}, "energy_without_thermal_terms_by_ωB97M-V_kJ_per_mol": -20.7}, "other_saddles_or_held_points": {"about": "These are the structures' own B3LYP-D4 energies, with no thermal terms, above the reactants' complex. None is on the paths above.", "list": [{"between": ["the reactants' complex", "an adduct"], "is_a_saddle": true, "energy_kJ_per_mol": 52.8, "changing_bonds_ang": ["As–F 2.44"]}, {"between": ["the products' complex", "an adduct"], "is_a_saddle": true, "energy_kJ_per_mol": 55.4, "changing_bonds_ang": ["O–As 2.21", "O–H 1.21", "O–H 1.22", "O–H 1.02"]}, {"between": ["the reactants' complex", "a side reaction's product"], "is_a_saddle": true, "energy_kJ_per_mol": 58.7, "changing_bonds_ang": ["As–O 1.96", "As–F 2.95"]}, {"between": ["the products' complex", "an adduct"], "is_a_saddle": true, "energy_kJ_per_mol": 65.3, "changing_bonds_ang": ["O–H 1.21", "O–As 2.26", "O–H 1.21"]}]}, "starts_in_the_search": 9190, "series": ["M(OH)₂–OM(OH)₂, in which what changes is the element M", "As(OH)₂–OAs(OH)₂ with each etchant"], "structures_ang": {"the separate cluster": ["O -0.747 1.045 1.390", "As 0.690 1.654 0.398", "O 1.780 0.318 0.911", "O 0.170 0.983 -1.211", "As -0.522 -0.645 -1.642", "O 0.636 -1.676 -0.636", "O -1.847 -0.708 -0.430", "H -1.339 1.792 1.585", "H 1.476 -0.529 0.504", "H 1.302 -2.069 -1.226", "H -1.599 -0.164 0.357"], "the reactants' complex": ["O 1.259 -0.314 -1.938", "As -0.201 -1.370 -2.218", "O -1.318 -0.155 -2.940", "O -0.923 -1.217 -0.559", "As -0.644 -2.324 0.862", "O 0.746 -1.398 1.607", "O -1.911 -1.575 1.877", "F 0.595 2.058 -0.841", "F -1.664 1.925 -1.182", "O 2.858 -1.618 -0.120", "O 0.640 1.342 1.803", "O -2.102 1.132 1.513", "H 1.027 0.558 -1.527", "H -1.497 0.593 -2.321", "H 1.566 -1.542 1.063", "H -1.991 -0.591 1.723", "H -0.564 2.023 -1.012", "H 2.367 -1.116 -0.817", "H 3.616 -1.061 0.111", "H 0.705 0.358 1.752", "H 0.735 1.636 0.872", "H -1.156 1.311 1.735", "H -2.145 1.343 0.559"], "saddle 1": ["O -2.812 1.072 0.618", "As -2.299 0.821 2.344", "O -1.315 2.318 2.598", "O -0.888 -0.280 2.010", "As 0.663 -0.048 0.582", "O -0.567 0.204 -0.738", "O 0.802 1.702 0.998", "F -1.471 -2.516 1.545", "F 2.139 0.186 -0.900", "O -0.978 -2.490 -1.154", "O 1.903 2.792 -1.275", "O 1.744 -2.333 -1.846", "H -2.055 0.861 0.018", "H -0.521 2.283 2.010", "H -0.833 -0.703 -1.041", "H 1.113 2.232 0.219", "H -1.215 -1.422 1.809", "H -1.103 -2.605 -0.184", "H -0.011 -2.571 -1.316", "H 1.258 3.005 -1.967", "H 2.093 1.830 -1.386", "H 1.977 -1.424 -1.544", "H 2.377 -2.914 -1.398"], "the products' complex": ["O -0.940 -1.575 0.690", "As -1.618 -2.256 -0.851", "O -0.190 -3.205 -1.416", "O -1.477 -0.800 -1.918", "As -0.026 2.770 -1.207", "O 0.678 3.269 0.338", "O 0.488 1.065 -1.319", "F -1.722 2.397 -0.536", "F 1.393 -0.345 0.614", "O -2.144 0.722 1.661", "O 2.240 -1.939 -1.270", "O 0.493 1.471 2.292", "H -0.035 -1.164 0.609", "H 0.679 -2.721 -1.373", "H -0.738 -0.184 -1.692", "H 0.854 0.624 -0.490", "H 0.610 2.593 1.085", "H -2.109 1.315 0.887", "H -1.813 -0.140 1.313", "H 2.908 -2.552 -0.929", "H 2.026 -1.334 -0.512", "H 0.913 0.738 1.777", "H -0.467 1.253 2.244"]}, "run_times": ["search by a learned potential (OrbMol-v2) plus a model of solvation, 3 runs (11 to 23 atoms): 75 to 1,201 s each on 16 vCPUs (AMD EPYC, Intel Xeon).", "convergence of saddles, with the descents to their ends, by B3LYP-D4 in C-PCM water, in PySCF, 7 runs (23 atoms): 554 to 2,564 s each on 8 vCPUs (AMD EPYC, Intel Xeon).", "relaxation of the lowest candidates by B3LYP-D4 in C-PCM water, in PySCF, 2 runs (23 atoms): 392 to 408 s each on 8 vCPUs (AMD EPYC).", "vibrations by B3LYP-D4 in C-PCM water, in PySCF, 4 runs (11 to 23 atoms): 98 to 1,383 s each on 16 vCPUs (AMD EPYC, Intel Xeon).", "def2-TZVPD single points in PySCF, in four functionals in SMD water, and in ωB97M-V also in C-PCM and a vacuum, 6 runs (23 atoms): 446 to 744 s each on 8 vCPUs (AMD EPYC, Intel Xeon).", "relaxation of the lowest candidates by B3LYP-D4 in C-PCM water, in PySCF, 5 runs (2 to 12 atoms): 12 to 191 s each on 4 vCPUs (AMD EPYC).", "vibrations by B3LYP-D4 in C-PCM water, in PySCF, 4 runs (2 to 12 atoms): 7 to 189 s each on 4 vCPUs (AMD EPYC).", "search by a learned potential (OrbMol-v2) plus a model of solvation, 3 runs (2 to 7 atoms): 11 to 149 s each on 4 vCPUs (AMD EPYC).", "def2-TZVPD single points in PySCF, in four functionals in SMD water, and in ωB97M-V also in C-PCM and a vacuum, 5 runs (2 to 12 atoms): 11 to 196 s each on 4 vCPUs (AMD EPYC, Intel Xeon)."]}